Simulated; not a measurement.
{"formula": "MgZnSi2As4", "space_group": "I-4", "property": "Seebeck coefficient against doping and temperature", "of": {"carriers": "electrons"}, "method": {"name": "Boltzmann equation at a constant relaxation time, on r²SCAN's bands with spin–orbit coupling", "program": "The DFT code and BoltzTraP2 26.3.1"}, "notes": ["BoltzTraP2 interpolated the bands from 343 k-points that symmetry leaves distinct, and misses further points near the edges by about 2 meV.", "Each mass is that of one parabolic band with as many electrons and the same conductivity or Seebeck coefficient.", "The values without an axis are for grains of all orientations side by side.", "While one sign of carrier conducts, the coefficient depends on how the relaxation time changes with energy, and not on its length. The second set of values has scattering in proportion to the density of states, which in doped crystals missed measurements by more, nearly always falling short, and sometimes had the wrong sign.", "Doping only moves the Fermi level in the static crystal's bands, which is crude at 10²¹ per cm³. Phonon drag and polarons are left out, and whether the crystal can be so doped or so heated isn't calculated.", "The remaining notes are on the crystal's structure and ground state.", "The gap in r²SCAN is typically 20 to 30% too narrow, by our tests."], "caution": "Some of these results are doubtful; see the notes after them.", "values": {"net_doping_per_cm3": [1e+18, 1e+19, 1e+20, 1e+21], "seebeck_coefficient_microvolt_per_K": {"300 K": [-403, -222, -113, -40], "600 K": [-556, -364, -199, -79], "900 K": [-641, -445, -260, -112]}, "seebeck_coefficient_with_scattering_by_density_of_states_microvolt_per_K": {"300 K": [-325, -143, -35, -10], "600 K": [-433, -241, -91, -24], "900 K": [-512, -316, -144, -39]}, "seebeck_coefficient_by_axis_microvolt_per_K": {"a": {"300 K": [-397, -216, -108, -40], "600 K": [-547, -355, -193, -79], "900 K": [-635, -438, -256, -114]}, "c": {"300 K": [-429, -247, -128, -41], "600 K": [-585, -390, -216, -78], "900 K": [-658, -461, -271, -108]}}, "conductivity_over_relaxation_time_1e18_per_ohm_m_s": {"300 K": [0.076, 0.76, 8.2, 71], "600 K": [0.079, 0.79, 8.0, 68], "900 K": [0.076, 0.76, 7.5, 64]}, "conductivity_over_relaxation_time_by_axis_1e18_per_ohm_m_s": {"a": {"300 K": [0.092, 0.91, 9.1, 72], "600 K": [0.089, 0.89, 8.7, 70], "900 K": [0.082, 0.82, 8.0, 67]}, "c": {"300 K": [0.045, 0.47, 6.4, 67], "600 K": [0.058, 0.6, 6.6, 64], "900 K": [0.063, 0.63, 6.5, 59]}}, "undoped_seebeck_coefficient_microvolt_per_K": {"900 K": -282}, "undoped_seebeck_coefficient_with_scattering_by_density_of_states_microvolt_per_K": {"900 K": -338}, "undoped_seebeck_coefficient_by_axis_microvolt_per_K": {"a": {"900 K": -339}, "c": {"900 K": -152}}, "undoped_conductivity_over_relaxation_time_1e18_per_ohm_m_s": {"900 K": 0.00089}, "undoped_conductivity_over_relaxation_time_by_axis_1e18_per_ohm_m_s": {"a": {"900 K": 0.00093}, "c": {"900 K": 0.00082}}, "undoped_carriers_of_each_sign_per_cm3": {"900 K": 7500000000000000.0}, "fermi_level_above_the_conduction_band_bottom_eV": {"300 K": [-0.05, 0.02, 0.14, 0.37], "600 K": [-0.17, -0.05, 0.11, 0.35], "900 K": [-0.33, -0.15, 0.05, 0.33]}, "conductivity_mass_in_electron_masses": {"300 K": [0.37, 0.37, 0.34, 0.4], "600 K": [0.36, 0.36, 0.35, 0.41], "900 K": [0.37, 0.37, 0.38, 0.44]}, "seebeck_mass_in_electron_masses": {"300 K": [0.49, 0.54, 0.9, 1.3], "600 K": [0.81, 0.84, 1.0, 1.4], "900 K": [1.0, 1.1, 1.1, 1.4]}, "highest_power_factor_over_relaxation_time_1e10_W_per_m_K2_s": {"300 K": 14, "600 K": 44, "900 K": 82}, "doping_at_that_power_factor_per_cm3": {"300 K": 3e+20, "600 K": 5e+20, "900 K": 8e+20}, "seebeck_coefficient_at_that_power_factor_microvolt_per_K": {"300 K": -79, "600 K": -111, "900 K": -126}, "with_a_coefficient_of_at_least_100_microvolt_per_K": {"highest_power_factor_over_relaxation_time_1e10_W_per_m_K2_s": {"300 K": 13}, "doping_at_that_power_factor_per_cm3": {"300 K": 2e+20}, "seebeck_coefficient_at_that_power_factor_microvolt_per_K": {"300 K": -100}}, "gap_of_these_bands_eV": 1.44}, "structure": {"cell": {"a": 5.742, "c": 10.893}, "sites": [["Mg", "2a", 0, 0, 0], ["Zn", "2c", 0, 0.5, 0.25], ["Si", "2b", 0, 0, 0.5], ["Si", "2d", 0, 0.5, 0.75], ["As", "8g", 0.2253, 0.2425, 0.6282]], "relaxed_in": "r²SCAN", "starting_structure": "a calculated one from the Open Quantum Materials Database"}, "ground_state": {"method": "r²SCAN", "program": "dft", "energy_above_hull_meV_per_atom": 14, "magnetic_order": "none"}, "notes_on_the_results": {"notes": ["The bands have a gap of 1.44 eV, against a gap of 1.49 eV without spin–orbit coupling.", "Within 0.3 eV of their bottom, the conduction bands have minima at Γ (one valley), at the zone-boundary point k = (0.5, 0.5, 0) (2 valleys, 0.08 eV higher), at Γ (one valley, 0.12 eV higher) and at a point near k = (0.17, 0, 1) (4 valleys, 0.16 eV higher). Here k is in the reciprocal axes of the conventional cell. Valleys with a barrier of under 15 meV between them count as one.", "The undoped values hang on the gap, and the coefficient above all on the assumption that electrons and holes have the same relaxation time. At 900 K they hold only for a perfect crystal, since a real one's defects can outnumber so few carriers. At 300 and 600 K the gap is too wide for the sums to give them.", "The highest power factor is sought among the dopings of 10¹⁷ to 10²¹ per cm³ that give the coefficient the carriers' own sign, and leave the Fermi level within 0.5 eV of the gap. At 300 K its coefficient is under 100 μV/K in size, so the carriers' own conduction of heat would leave a poor thermoelectric."], "on_the_method": {"known_error": "In our only tests with gaps over 1 eV in r²SCAN, on three oxides and TiCoSb, whose gaps reach 2.2 eV, it fell short of all 14 measured coefficients, typically by a third."}}, "run_times": {"this_property": ["r²SCAN+SOC single point with band energies, 4 runs (8 atoms, 4×4×4 k-mesh): from 14 s (bands at 20 k-points) to 48 s (bands at 184 k-points) on 16 vCPUs (AMD EPYC), summing to 1.9 min.", "BoltzTraP2, band interpolation and Boltzmann transport (8 atoms, 16 bands, 343 irreducible k-points): 15 s on 4 vCPUs (Intel Xeon).", "BoltzTraP2, band interpolation and search for valleys (8 atoms, 16 bands, 343 irreducible k-points): 15 s on 4 vCPUs (Intel Xeon).", "Together these used 32 vCPU-minutes."]}}